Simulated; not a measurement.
{"formula": "HfMoO4", "space_group": "I4_1/amd", "property": "magnetic ordering temperature, exchange couplings and magnons", "method": {"name": "r²SCAN+U (U = 2.7 eV on Mo) fit to collinear orders' energies, with a classical Monte Carlo", "program": "The DFT code and UppASD 6.0.2", "known_error": "On oxides and fluorides with a U it was mostly too low, and came within a quarter of the measured ordering temperature for 7 of 9 in our first test but only 1 of 11 in a second, where it gave 0.1 to 2 times the measured one, and it was far too high for a ferromagnetic iodide."}, "notes": ["These values belong to the calculated collinear order, which may well not be the real one, and another order would have others.", "The couplings are from the energies of collinear orders, with the relaxed crystal held. 12 runs were made, in cells of up to 24 atoms. The k-meshes have 48 to 75 points.", "The model leaves out anisotropy, which can hold a collinear order against a small gain.", "The Curie–Weiss temperature is much rougher than an ordering temperature, and can have the wrong sign where couplings compete.", "A coupling's neighbours are the number of such pairs that an atom of its first site has, on average.", "With the same couplings, quantum spins S would have mean-field and Curie–Weiss temperatures (S + 1)/S times as large as these classical ones.", "With a U the couplings and magnons may still be too strong. Classical spins order too low, which can hide that in the temperature.", "The values leave out spin–orbit coupling.", "The remaining notes are on the crystal's structure and ground state.", "The gap in r²SCAN+U may be too narrow, but a U on Mo or W can also open a gap in a crystal that is really a metal.", "r²SCAN+U can choose the wrong magnetic order, or give one to a crystal that really has none."], "values": {"curie_temperature_K": null, "mean_field_temperature_K": null, "curie_weiss_temperature_K": 61, "model_keeps_the_order": false, "magnon_bandwidth_meV": null, "mean_spins_with_what_they_induce_μB": {"Mo": 2.0}, "chief_couplings": [{"pair": "Mo–Mo", "distance_Å": 3.54, "neighbours": 4, "J_meV": 5.4}, {"pair": "Mo–Mo", "distance_Å": 5.0, "neighbours": 4, "J_meV": -0.79}, {"pair": "Mo–Mo", "distance_Å": 6.13, "neighbours": 8, "J_meV": -0.14}, {"pair": "Mo–Mo", "distance_Å": 6.13, "neighbours": 8, "J_meV": -0.09}, {"pair": "Mo–Mo", "distance_Å": 7.07, "neighbours": 4, "J_meV": -0.18}]}, "structure": {"origin_choice": 2, "cell": {"a": 5.002, "c": 10.005}, "sites": [["Hf", "4a", 0, 0.75, 0.125], ["Mo", "4b", 0, 0.25, 0.375], ["O", "16f", 0.2544, 0, 0]], "relaxed_in": "r²SCAN+U (U = 2.7 eV on Mo)", "starting_structure": "a calculated one from the Alexandria database"}, "ground_state": {"method": "r²SCAN+U", "program": "dft", "energy_above_hull_meV_per_atom": 50, "magnetic_order": "ferromagnetic"}, "notes_on_the_results": {"notes": ["They are fitted to E = −Σ J e·e over pairs of unit vectors, so a positive J favours parallel spins. There are 5 couplings, out to 7.1 Å, which take in those of longer bonds. The fit misses the energies by 0.00 meV per spin, where those energies span 20 meV per spin.", "All of one atom's couplings add up to: Mo +15.8 meV.", "Cooled in UppASD, the model ends in a spiral with a period of about 28 Å, 0.09 meV per spin below this order. That gain is 1.1% of the cooled state's energy. In that state the Mo–Mo pairs at 3.54 Å that are parallel in this order have a mean cosine of +0.92, and the Mo–Mo pairs at 5.00 Å that are parallel in this order have a mean cosine of +0.71.", "In a classical Monte Carlo (UppASD) the cooled state orders at 20 K, against 62 K in mean field. Since that state isn't the collinear order that was calculated, neither of its temperatures is given as a value.", "The remaining notes are on the crystal's structure and ground state.", "The gap depends on the magnetic order: on the k-points of the final runs in r²SCAN+U, an order with opposed spins at +1.9 meV per Mo has a gap about 0.4 eV wider than the given order's."]}, "run_times": {"this_property": ["r²SCAN+U single point, 6 runs (spin-polarised): from 12 s (12 atoms, 75 k-points) to 51 s (24 atoms, 48 k-points) on 4 vCPUs (AMD EPYC), summing to 3.2 min.", "r²SCAN+U single point, 6 runs (24 atoms, spin-polarised): from 10 s (48 k-points) to 19 s (50 k-points) on 16 vCPUs, summing to 85 s.", "UppASD, classical Heisenberg Monte Carlo temperature scan with the model's ground state (2 spins and 28 couplings per cell, supercells of some thousands of spins): 26 s on 16 vCPUs (Intel Xeon).", "Together these used 42 vCPU-minutes."]}}